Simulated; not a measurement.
{"fragment": "SiCl4", "formula": "SiCl4", "covered_by": "CO*, 4 in the cell, or 3.6 a nm²", "face": "CoSi₂(111)", "about": "Part of a network of reactions for the thermal atomic layer deposition of CoSi2 on itself. The slab was cut from the crystal at rev-vdW-DF2's lattice (a = 5.349 Å), and is 10.7 Å thick, with its lowest 50% of atoms held and Si outermost. In rev-vdW-DF2 it had the lowest surface energy of 18 endings of 9 low-index faces that aren't polar, each in its smallest cell, at chemical potentials midway between those of the film's equilibria with its two neighbouring solids. In rev-vdW-DF2's tests of this slab with Cl, CO and an adatom, a finer k-mesh than the energies' moved an energy of adsorption by up to 0.02 eV (1.6%), a wider cell (where the site was the same) by 0.01 eV (1.2%), and more held layers by 0.09 eV (7.5%), where the percentages are of those energies' mean size.", "method": "Plane-wave PAW DFT in our DFT code. rev-vdW-DF2 made the structures and vibrations, from starts that learned potentials proposed, and r²SCAN+rVV10, optB88-vdW and RPBE are single points on those structures. optB88-vdW is close kin to rev-vdW-DF2, so their agreement shows little. RPBE has no dispersion, so it binds large fragments too weakly, to the slab and to each other. A star marks what is adsorbed. Energies are electronic, with no zero-point energy unless they say so. PET-MAD ran with D3 dispersion. The slab is Co36Si72, with its lowest 54 atoms held, in a cell of 1.12 nm² by 30 Å, with a dipole correction. Its k-mesh is 2×2 shifted for structures and 3×3 shifted for energies, which are extrapolated from a Gaussian smearing of 0.2 eV. Each energy had a search for lower electronic states. rev-vdW-DF2's also tested for a magnet, and the other methods have spin only where it found one. In a bond or a structure the slab's atoms are marked (s) and the layer's (l), and z is from the slab's highest atom under the layer alone. Atoms count as bonded within 1.22 times the sum of their covalent radii plus 0.1 Å, and hollows of different stacking aren't told apart. Wavenumbers are with the slab held still, so by the reduced mass the stretch of a bond to one of its atoms is too low, by up to about half where that atom is much the lighter. The layer is held still too, so the stretch of a heavy atom's bond to one of its light atoms can be several times too low. The layer's copies are spectators, and whatever the equation names is added to them. Every structure has that same count, which stay whole on the slab but are arranged anew, and its energy is taken against the layer alone, as its own search arranged it, which needn't be the lowest way. What is added can squeeze the spectators into the rest of a small cell, which can cost more than on a wide face at this coverage. Only a metal atom that is added, bare or in a complex, may bond to spectators, and not if one of its ligands is their like. Any other bond to one counts as another species, and so as another step. Whether such a layer would form, or last at a process's temperature, isn't tested here.", "the_layer_alone_in_rev-vdW-DF2": {"copies_by_their_bonds": {"C to 1 Co": 4}}, "known_errors": ["Against 9 binding energies of H, O and small molecules on Ru, Rh and Ir, derived from measurements, the mean absolute error was 0.33 eV (29% of the mean size) in rev-vdW-DF2, 0.49 (43%) in r²SCAN+rVV10, 0.33 (29%) in optB88-vdW and 0.29 (25%) in RPBE. In rev-vdW-DF2, all of them were too strong. RPBE's error is mostly that of NH₃ and two alkanes, which it binds too weakly or not at all. In rev-vdW-DF2, 7 differences between them of over 0.2 eV (0.61 on average) were 25% off, and 100% had the right sign. So rev-vdW-DF2 missed our pass mark (0.2 eV and 25%, with differences under 50% off and 85% right in sign). Trends between faces are barely tested. No measured case had a halogen, a precursor or a large ligand, or was on Mo or a compound.", "That check is of clean faces. Among spectators only two values were checked, water's binding among O on Ru and CO's barrier to burning among O on Rh (with 0.44 of a layer, against the measured 0.5), and the mean absolute error was 0.18 eV (20% of the mean size) in rev-vdW-DF2, 0.33 (37%) in r²SCAN+rVV10, 0.18 (21%) in optB88-vdW and 0.27 (30%) in RPBE. These are too few for a pass.", "A lower arrangement may exist. A fragment that is no step's reactant has seldom had such a start.", "Of 161 random states and tops on covered faces, a search twice as long from another seed found one lower by over 0.1 eV for 29 (18%), by 1.12 eV at most, and only a higher one for 25. It found one for 1 of the 2 that had none.", "In 14 random cases with no spin in the narrower cells, VASP's r²SCAN+rVV10 gave the saddles' heights over their two ends within 0.008 eV of this program's on average (1.0% of their mean size), and 0.04 eV at worst."], "search": "The learned potential PET-MAD relaxed 56 starts, and then 32 changes to the lowest. The starts brought the free molecule down onto the layer or into a hole in it, or took its poses from the clean face, so a lower form may lie behind a barrier. Another learned potential relaxed the lowest again. DFT relaxed 3 of the proposed structures.", "reaction": "SiCl4(g) → SiCl4*", "its_energy_eV": {"covered": {"rev-vdW-DF2": -0.47, "r²SCAN+rVV10": -0.5, "optB88-vdW": -0.62, "RPBE": 0.35, "range": "0.97 eV, 200% of their mean size (0.15 eV without RPBE)", "signs": "differ, but only by RPBE's"}, "clean": {"rev-vdW-DF2": -0.4, "r²SCAN+rVV10": -0.42, "optB88-vdW": -0.51, "RPBE": 0.22}}, "rise_from_the_clean_face_eV": {"rev-vdW-DF2": -0.07, "r²SCAN+rVV10": -0.08, "optB88-vdW": -0.11, "RPBE": 0.13, "range": "0.24 eV, of values near zero (0.04 eV without RPBE)", "signs": "differ, but only by RPBE's"}, "in_rev-vdW-DF2": {"bonded": "it lies clear of the slab", "bonded_on_the_clean_face": "no bond to the slab", "bonds_to_the_slab_Å": "none, and the nearest contact is 3.54 Å", "own_bonds_Å": {"Cl1–Si2": 2.03, "Si2–Cl3": 2.04, "Si2–Cl4": 2.04, "Si2–Cl5": 2.04}, "bader_charge_e": -0.0, "bader_charges_e": {"Cl1": -0.71, "Si2": 2.86, "Cl3": -0.72, "Cl4": -0.72, "Cl5": -0.72}, "work_function_eV": {"the_layer_alone": 5.38, "with_it": 5.1}, "wavenumbers_cm-1": "22 23 34 41 42 56 142 142 205 207 207 393 573 574 597", "to_the_nearest_spectators_Å": ["Cl5–O(l) 3.43", "Cl4–O(l) 3.44", "Cl3–O(l) 3.45"], "structure_Å": "Cl1 0.00 0.00 6.11; Si2 -0.03 0.00 4.08; Cl3 0.90 -1.68 3.38; Cl4 -1.96 0.03 3.42; Cl5 0.95 1.65 3.38; O(l) 3.84 -0.03 2.62; O(l) -1.97 3.38 2.61; O(l) -2.02 -3.35 2.62"}, "run_times": ["a search for a fragment's layers with the learned potential PET-MAD (144 atoms): 5,457 s on 16 vCPUs (AMD EPYC).", "anneals by molecular dynamics, and relaxations with a learned potential, and not DFT (116 atoms): 148 s on one shared H100.", "relaxations with a learned potential, and not DFT, 2 runs (116 to 121 atoms): 1 to 2 s each on one shared H100.", "rev-vdW-DF2 relaxation of a slab in our DFT code, 6 runs (116 to 121 atoms): 97 to 285 s each on 16 vCPUs (AMD EPYC).", "rev-vdW-DF2 single point on a slab in our DFT code, with a search for lower electronic states, 4 runs (116 to 121 atoms): 44 to 869 s each on 16 vCPUs (AMD EPYC, Intel Xeon).", "a search for a fragment's poses with the learned potential PET-MAD (113 atoms): 626 s on 16 vCPUs (AMD EPYC).", "a search for a fragment's poses among spectators with the learned potential PET-MAD (121 atoms): 408 s on 16 vCPUs (Intel Xeon).", "r²SCAN+rVV10 single point on a slab in our DFT code, with a search for lower electronic states, 2 runs (116 to 121 atoms): 433 to 807 s each on 16 vCPUs (Intel Xeon).", "optB88-vdW single point on a slab in our DFT code, with a search for lower electronic states, 2 runs (116 to 121 atoms): 139 to 160 s each on 16 vCPUs (AMD EPYC, Intel Xeon).", "RPBE single point on a slab in our DFT code, with a search for lower electronic states, 2 runs (116 to 121 atoms): 39 to 62 s each on 16 vCPUs (AMD EPYC).", "rev-vdW-DF2 force constants of an adsorbate by finite differences in our DFT code (121 atoms): 580 s on 16 vCPUs (AMD EPYC)."]}